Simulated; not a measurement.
{"formula": "La8NiAl2", "space_group": "C2/m", "property": "electric field gradients and quadrupole couplings", "method": {"name": "r²SCAN", "program": "our DFT code", "known_error": "In our tests on 74 crystals, 83 quadrupole couplings of various elements lay typically 10% from the measured ones, and within 25% four times in five, though small ones can be far off."}, "notes": ["The gradients are for atoms at rest. Vzz is the tensor's principal value of largest size. A coupling is the size of eQVzz/h, for the isotope's tabulated quadrupole moment Q (Stone, IAEA, INDC(NDS)-0833, 2021). A site's number counts its element's sites in the structure's order.", "The gradient at Ni is less sure than the known error says. In our repeats of gradients over 0.3 × 10²¹ V/m² that passed our other checks, our DFT code's and VASP's sizes differed by over a quarter at 17 of 48 sites of Ni and 12 of 44 of Ir, against 4% of all others."], "caution": "Some of these results are doubtful; see the notes after them.", "values": {"sites": {"La1": {"Vzz_1e21_V_per_m2": -4.17, "asymmetry": 0.85, "isotope": "139La", "quadrupole_coupling_size_MHz": 20.8, "highest_NQR_line_MHz": 4.1}, "La2": {"Vzz_1e21_V_per_m2": 9.99, "asymmetry": 0.81, "isotope": "139La", "quadrupole_coupling_size_MHz": 49.8, "highest_NQR_line_MHz": 9.91}, "La3": {"Vzz_1e21_V_per_m2": -4.9, "asymmetry": 0.77, "isotope": "139La", "quadrupole_coupling_size_MHz": 24.4, "highest_NQR_line_MHz": 4.9}, "La4": {"Vzz_1e21_V_per_m2": -9.56, "asymmetry": 0.28, "isotope": "139La", "quadrupole_coupling_size_MHz": 47.6, "highest_NQR_line_MHz": 10.1}, "Ni": {"Vzz_1e21_V_per_m2": 8.82, "asymmetry": 0.31, "isotope": "61Ni", "quadrupole_coupling_size_MHz": 34.5, "highest_NQR_line_MHz": 17.5}, "Al": {"Vzz_1e21_V_per_m2": -1.26, "asymmetry": 0.74, "Vzz_axis": "along b", "isotope": "27Al", "quadrupole_coupling_size_MHz": 4.45, "highest_NQR_line_MHz": 1.23}}}, "structure": {"cell": {"a": 18.906, "b": 5.447, "c": 6.852, "beta": 110.64}, "sites": [["La", "4i", 0.0903, 0, 0.4023], ["La", "4i", 0.1514, 0, 0.9307], ["La", "4i", 0.2855, 0, 0.7476], ["La", "4i", 0.4937, 0, 0.2141], ["Ni", "2a", 0, 0, 0], ["Al", "4i", 0.3268, 0, 0.3109]], "relaxed_in": "r²SCAN", "starting_structure": "a calculated one from the Alexandria database"}, "ground_state": {"method": "r²SCAN", "program": "our DFT code", "energy_above_hull_meV_per_atom": 20, "magnetic_order": "none"}, "notes_on_the_results": {"notes": ["By Löwdin's projections, Al's p orbital along the axis of Vzz holds 0.78 electrons, and the two across it 0.77 each on average. These counts move charge from anions to cations, so they compare only between sites with like neighbours, and to about 0.03 electron. In our tests an imbalance of under 0.2 electron followed the gradient poorly.", "At La1, La2, La3, La4 and Ni, a coarser mesh of k-points may change the gradient by up to a quarter, or by 0.04 × 10²¹ V/m² where it is small.", "Where the asymmetry is near 1, Vzz's sign and axis say little."]}, "run_times": {"this_property": ["Our DFT code, r²SCAN single point with electric field gradients, 2 runs (11 atoms): 15 s (288 k-points) and 27 s (576 k-points) on 16 vCPUs (AMD EPYC).", "Our DFT code, r²SCAN single point (11 atoms, 288 k-points): 24 s on 16 vCPUs (AMD EPYC).", "Together these used 18 vCPU-minutes."]}}